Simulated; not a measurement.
{"formula": "BaCuIrO6", "space_group": "C2", "property": "Bader charges", "method": {"name": "r²SCAN, with Bader's analysis of the density", "program": "our DFT code", "known_error": "In our tests on over 100 crystals, our DFT code's and VASP's mean charges of an element differed by 0.01 e in the median, and by about 0.3 e at most, in perchlorates, where our DFT code's match a calculation with all the electrons."}, "notes": ["Sites are numbered by element in the order of the structure's list, and are given only where an element's atoms differ by 0.05 e or more.", "A Bader charge is not an oxidation state: in a salt it's usually smaller, and in an alloy it also counts how the atoms share the space.", "Our own script averages the atoms' charges, and gives any maximum of the density on a bond between two like atoms of a non-metal or metalloid to those atoms.", "The values leave out spin–orbit coupling.", "The remaining notes are on the crystal's structure and ground state.", "r²SCAN binds monovalent Cu in oxides too weakly against divalent Cu and the metal, by about 0.1 eV for each Cu atom in our test against measurement. So it makes Cu₂O unstable against CuO and Cu, though the real one is stable.", "The magnetic orders were compared without spin–orbit coupling, which is strong on Ir, and can change which is lowest.", "r²SCAN can choose the wrong magnetic order, or give one to a crystal that really has none."], "caution": "The crystal's structure or ground state is in some doubt; see the notes after the results.", "structure": {"cell": {"a": 5.481, "b": 8.625, "c": 5.624, "beta": 94.76}, "sites": [["Ba", "2a", 0, 0, 0], ["Cu", "2b", 0, 0.7003, 0.5], ["Ir", "2b", 0, 0.358, 0.5], ["O", "4c", 0.1158, 0.5404, 0.6852], ["O", "4c", 0.1589, 0.2459, 0.7319], ["O", "4c", 0.1979, 0.8469, 0.661]], "relaxed_in": "r²SCAN", "starting_structure": "a calculated one from the Alexandria database"}, "values": {"mean_charges_e": {"Ba": 1.71, "Cu": 1.37, "Ir": 2.4, "O": -0.91}, "charges_of_unlike_sites_e": {"O1": -0.92, "O2": -0.85, "O3": -0.97}, "mean_basin_volumes_Å3": {"Ba": 25.3, "Cu": 8.4, "Ir": 10.5, "O": 14.7}}, "ground_state": {"method": "r²SCAN", "program": "our DFT code", "energy_above_hull_meV_per_atom": 76, "magnetic_order": "antiferromagnetic"}, "notes_on_the_results": {"notes": ["The remaining notes are on the crystal's structure and ground state.", "Without a U, the gap in r²SCAN of a compound with moments on an open d shell can be several times too narrow."]}, "run_times": {"this_property": ["Our DFT code, r²SCAN single point with Bader charges (18 atoms, 150 k-points, spin-polarised): 82 s on 16 vCPUs (AMD EPYC)."]}}